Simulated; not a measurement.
{"film": "amorphous In–Ga oxide (In:Ga = 3:1)", "defect": "an oxygen vacancy", "method": "Plane-wave PAW DFT in VASP 6.6.1, with the potentials In_d, Ga_d_GW, Zn, O and H, at 450 eV, in a periodic amorphous cell of about 72 metal atoms, made self-consistent at the one k-point (¼, ¼, ¼). Each run begins with a rough one in PBEsol, which in a charged cell gives a BRMIX warning, as it starts from neutral atoms. Every run is a single point at a structure that r²SCAN relaxed in our DFT code, in a cell that a learned potential had quenched. A defect's structure is a minimum from a search about one site. It needn't be the lowest there, nor its charge the stable one. The cell has one defect for about 100 O, and a uniform background cancels any charge. Its O are matched to the perfect film's by the least movement, which also names any vacant site, and a distance from the defect is from the nearest of that site and its H. r²SCAN and LAK are meta-GGAs, and HSE06 is a screened hybrid. A shift is a core electron's binding energy, as XPS sees it, less its element's mean in the perfect cell. An initial-state shift has no hole, and is that of the depth of r²SCAN's 1s level, for the metals too. A shift with the hole comes from the cost in total energy of taking an electron from one atom's O 1s, In 3d, Ga 2p or Zn 2p shell and out of the cell, while the valence electrons relax, without spin, and the atoms and the other core electrons are held. That cost less the 1s level's depth is set against its mean over eight O, or two atoms of that metal, drawn at random from the perfect cell, and the difference is added to the initial-state shift. A defect's cell is aligned with the perfect one on the levels of the half of the atoms that lie furthest from the defect. The atoms described are any hydroxyl's O, the nearest metal to any H on metal and, where electrons are trapped, the nearby metal or pair of metals whose spheres gain most s electrons in r²SCAN. Beside an H, those must also match the metals that hold the electrons in our DFT code. If that leaves no O or no metal, the most changed one is added, which is that within 4 Å whose 1s level the defect moves most, up or down. In, Ga and Zn count as bonded to O within 2.65, 2.35 and 2.5 Å, and to H within 2.45, 2.2 and 2.25, and H to O within 1.3.", "film's_making": "The film is modelled by 8 cubic, periodic and stoichiometric cells of 180 atoms, with no surface and no hydrogen of their own. A learned potential cooled each from a melt, at 10 K/ps from 1,900 to 700 K, at no pressure. r²SCAN relaxed the cells to zero pressure, though a cube keeps a shear stress of about 1 GPa, and aged them: it put a vacancy (neutral, and +2) or a proton at each O, or a hydride beside each metal atom, relaxed, undid that and relaxed again, and kept any form that was over 0.04 eV lower with no O–O or metal–metal bond. A wider search can still find lower ones. A sputtered or ALD film isn't made so, and its structure may differ.", "known_errors": "An initial-state shift can have the wrong sign beside a defect: in our first 450 or so defects, r²SCAN's hole added 0.4 to 1.0 eV at a hydroxyl, and took 0.3 to 1.0 eV from a metal with trapped electrons, 0.2 ± 0.1 from a hydride's metal and 0.1 ± 0.2 from an O beside a vacancy. Beside a charged defect that was alone, with no free carriers, the shifts would be roughly 0.2 eV higher for each positive charge and lower for each negative one, which can be 100% of them, and that isn't added. The few drawn atoms leave the zero of the shifts with a hole unsure by about 0.04 eV, or 8% of a shift of 0.5 eV. In five defects' cells, a cutoff of 600 eV or four k-points moved r²SCAN's shifts by at most 0.01 eV, or 2% of their mean size. Between gases, such shifts were within about 5% of those of PySCF with all electrons, though each metal had only two or three gases. No larger cell was tried, and no second code has repeated a film.", "lab_check": "Against hydroxyls' measured O 1s shifts in eight crystalline hydroxides and oxyhydroxides, r²SCAN's were 14% (0.16 eV) off on average, mostly too small, which passes our bar of 25%. LAK's and HSE06's were 12% off. In amorphous InGaZnO₄, ZnGa₂O₄ and ZnAl₂O₄, seven separations of O 1s from a metal's line, less the same in that metal's own oxide, were 92% (0.23 eV) off in r²SCAN, which misses that bar, though the sources themselves scatter by 0.1 to 0.3 eV. The shifts of metal–metal bonds in GaSe and InSe had the right sign and were 33% too small, but are too few for a test. No shift at a vacancy or a hydride was checked.", "series": "XPS shifts: oxygen vacancies in amorphous In–Ga oxide (In:Ga = 3:1)", "cell": {"name": "cell 8, site 112", "atoms_with_no_defect": "In54 Ga18 O108", "side_Å": 13.25, "film's_density_g/cm³": 6.51}, "charge": "0", "metals_about_the_vacant_site_in_the_perfect_film": "In3Ga", "atoms_within_4_Å_of_the_defect_or_described_below,_by_their_numbers_in_this_cell,_xyz_in_Å": "the vacant site: 0.00 0.00 0.00; In 4: 0.80 0.90 -1.13; In 48: 0.34 -1.93 -0.18; Ga 65: -2.34 -0.15 0.65; O 136: -1.46 -1.84 1.15; In 30: -0.05 1.89 1.87; O 86: -0.25 2.67 -0.11; O 84: -1.58 0.51 2.30; O 154: -0.74 1.07 -2.77; O 129: -2.66 1.54 -0.11; O 168: -0.38 -2.31 -2.06; O 110: 2.02 1.73 1.79; O 96: 2.25 -2.30 0.58; O 104: -3.04 -1.13 -0.83; In 39: -0.82 -1.35 3.24; O 157: 2.37 2.49 -1.09; O 116: 2.32 0.20 -2.75; In 52: -1.11 -0.86 -3.39; O 89: 1.24 -1.08 3.40; O 95: 3.78 0.14 -0.02", "about_this_form": ["In r²SCAN this form's highest filled level lies 0.3 to 0.7 eV under the conduction edge. "], "atoms": [{"line": "O 1s of atom 136", "is": "the most changed O within 4 Å", "neighbours_(and_how_many_O_each_metal_has)": "Ga at 1.97 Å (5 O), In at 2.24 Å (4 O), In at 2.24 Å (6 O), In at 2.28 Å (5 O)", "from_the_defect_Å": 2.61, "in_the_perfect_film": "Ga at 2.10 Å (5 O), In at 2.20 Å (5 O), In at 2.21 Å (5 O), In at 2.21 Å (6 O)", "moved_from_there_Å": 0.16, "initial-state_shift_in_r²SCAN_eV": 0.51, "of_which_the_change_from_the_perfect_film_eV": 0.35, "shift_with_the_hole_eV": {"r²SCAN": 0.26, "LAK": 0.24, "HSE06": 0.26}}, {"line": "In 3d of atom 4", "is": "a metal with a share of the trapped electrons", "neighbours": "O at 2.24, 2.25, 2.30 and 2.33 Å; nearest metal In at 3.01 Å", "from_the_defect_Å": 1.65, "in_the_perfect_film": "O at 2.11, 2.11, 2.20, 2.20, 2.22 and 2.41 Å; nearest metal In at 3.02 Å", "moved_from_there_Å": 0.51, "s_electrons_gained_in_r²SCAN": 0.18, "initial-state_shift_in_r²SCAN_eV": 0.56, "of_which_the_change_from_the_perfect_film_eV": 0.29, "shift_with_the_hole_eV": {"r²SCAN": -0.08, "LAK": -0.05, "HSE06": -0.12}}, {"line": "In 3d of atom 48", "is": "a metal with a share of the trapped electrons", "neighbours": "O at 2.06, 2.08, 2.20 and 2.24 Å; nearest metal In at 3.01 Å", "from_the_defect_Å": 1.96, "in_the_perfect_film": "O at 2.04, 2.05, 2.12, 2.16 and 2.21 Å; nearest metal Ga at 3.04 Å", "moved_from_there_Å": 0.22, "s_electrons_gained_in_r²SCAN": 0.05, "initial-state_shift_in_r²SCAN_eV": 0.08, "of_which_the_change_from_the_perfect_film_eV": 0.35, "shift_with_the_hole_eV": {"r²SCAN": -0.38, "LAK": -0.45, "HSE06": -0.39}}], "other_atoms_within_4_Å": {"columns": "the atom (and its neighbours), its distance from the defect in Å, its initial-state shift in r²SCAN, and the change in that from the perfect film, in eV", "rows": ["Ga 65 (5 O) 2.43 0.44 0.31", "In 30 (5 O, was 6 O) 2.66 0.37 -0.02", "O 86 (In3Ga) 2.69 0.07 0.00", "O 84 (In3Ga) 2.84 0.55 0.20", "O 154 (In2Ga) 3.06 0.41 0.02", "O 129 (Ga3) 3.08 -0.17 0.08", "O 168 (In3) 3.12 -0.37 -0.13", "O 110 (In3) 3.21 -0.53 0.07", "O 96 (In2Ga) 3.27 -0.31 -0.07", "O 104 (In2Ga) 3.35 -0.25 -0.08", "In 39 (6 O) 3.60 0.09 0.05", "O 157 (In4) 3.61 0.06 -0.03", "O 116 (In3Ga) 3.61 0.35 -0.21", "In 52 (4 O) 3.67 0.25 0.00", "O 89 (In3) 3.77 -0.10 0.00", "O 95 (In2Ga) 3.78 -0.11 0.03"]}, "initial-state_shifts_in_r²SCAN_of_the_cell's_107_O": {"mean_change_from_the_perfect_film_of_the_13_within_4_Å_eV": 0.02, "greatest_eV": {"here": 0.68, "at_the_same_sites_in_the_perfect_film": 0.66}, "number_over_+0.8_eV": {"here": 0, "at_the_same_sites_in_the_perfect_film": 0}}, "mean_seconds_for_one_hole_on_16_vCPUs,_with_the_last_two_starting_from_r²SCAN's_orbitals": {"the start in PBEsol": 270, "r²SCAN": 446, "LAK": 647, "HSE06": 2479}, "run_times": ["r²SCAN ground state, with core levels and field gradients, in VASP, 2 runs (179 to 180 atoms): 476 to 496 s each on 16 vCPUs (AMD EPYC).", "single points with a core hole in r²SCAN, then LAK, then HSE06, in VASP, 3 runs (179 atoms): 3,069 to 4,827 s each on 16 vCPUs (AMD EPYC, Intel Xeon).", "LAK ground state, with core levels and field gradients, in VASP (179 atoms): 941 s on 16 vCPUs (AMD EPYC).", "HSE06 ground state, with core levels and field gradients, in VASP (179 atoms): 3,335 s on 16 vCPUs (AMD EPYC)."]}